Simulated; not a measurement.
{"formula": "Sc4TiGa5", "space_group": "P4/mmm", "property": "magnetic ground state among collinear orders", "method": {"name": "r²SCAN", "program": "dft", "known_error": "On metals with no moment on V to Ni or in an f shell in our tests, it told rightly whether a magnet has a net moment or is an antiferromagnet in 4 of 7, gave moments to 7 of 18 that have no magnetic order, and made weak magnets' moments several times too large. Its competing phases and elements may have used any of our builds. Put on one zero, their energies agreed within 0.13 meV per atom in nine of ten, but about one magnetic run in fifty ended in another state."}, "notes": ["The moments are spins alone, and a site's is that within a sphere whose radius is about 0.4 of its atom's shortest bond.", "r²SCAN can give a metal moments that are too large, or that the real one lacks, and can choose the wrong order."], "caution": "Some of these results are doubtful; see the notes after them.", "structure": {"cell": {"a": 3.36, "c": 16.018}, "sites": [["Sc", "2g", 0, 0, 0.1901], ["Sc", "2g", 0, 0, 0.3965], ["Ti", "1a", 0, 0, 0], ["Ga", "1d", 0.5, 0.5, 0.5], ["Ga", "2h", 0.5, 0.5, 0.0864], ["Ga", "2h", 0.5, 0.5, 0.2933]], "relaxed_in": "r²SCAN", "starting_structure": "a calculated one from the Alexandria database"}, "values": {"magnetic_order": "antiferromagnetic", "kind_of_order_is_decided_in_this_method": false, "net_moment_μB_per_formula_unit": 0.0, "site_moments_μB": {"Ti": [0.85, -0.85]}, "list_of_orders": [{"order": "spins opposed in none of the Ti–Ti pairs at 3.36 Å and half at 16.02 Å", "energy_meV_per_magnetic_atom": -0.7}, {"order": "the ground state's order (spins opposed in none of the Ti–Ti pairs at 3.36 Å and all at 16.02 Å)", "energy_meV_per_magnetic_atom": -0.5}, {"order": "parallel spins", "energy_meV_per_magnetic_atom": 0}, {"order": "spins opposed in all of the Ti–Ti pairs at 3.36 Å and none at 16.02 Å (0.7 μB on Ti)", "energy_meV_per_magnetic_atom": 51}]}, "ground_state": {"method": "r²SCAN", "program": "dft", "energy_above_hull_meV_per_atom": 67}, "notes_on_the_results": {"notes": ["By their coarse meshes of k-points, the list's energies can be several meV off.", "The magnetic order is undecided, since the lowest states are too close to rank with confidence. One of them has a net moment of 1.0 μB per formula unit, and the values are for another. Spins are parallel out to 15.03 Å, and opposed in all of the Ti–Ti pairs at 16.02 Å and in all at 16.37 Å. The spins form alternating (001) layers, 16.0 Å apart.", "This is the lowest state found from ten collinear starts. The list's distances and energies, per Ti, are from rougher runs with fewer k-points, on the structure relaxed from parallel spins. With the full k-points, and relaxed only where that promised a gain, this state lies 1.1 meV per Ti below parallel spins. Relaxing this order promised next to no gain, so its structure is the one to which the parallel start relaxed. The order that is lowest in the list ends 0.7 meV per Ti above this one. The list leaves out further states, from +51 up."]}}